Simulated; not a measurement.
{"formula": "SrCaAuSi3", "space_group": "Fmmm", "property": "Bader charges", "method": {"name": "r²SCAN, with Bader's analysis of the density", "program": "our DFT code", "known_error": "In our tests on over 100 crystals, our DFT code's and VASP's mean charges of an element differed by 0.01 e in the median, and by about 0.3 e at most, in perchlorates, where our DFT code's match a calculation with all the electrons."}, "notes": ["A Bader charge is not an oxidation state: in a salt it's usually smaller, and in an alloy it also counts how the atoms share the space.", "Our own script averages the atoms' charges, and gives any maximum of the density on a bond between two like atoms of a non-metal or metalloid to those atoms.", "Electrons between the atoms, as in an electride, count as an atom's unless the density has a maximum there.", "The values leave out spin–orbit coupling."], "values": {"mean_charges_e": {"Sr": 1.37, "Ca": 1.45, "Au": -1.45, "Si": -0.46}, "mean_basin_volumes_Å3": {"Sr": 18.6, "Ca": 14.7, "Au": 30.7, "Si": 23.6}}, "structure": {"cell": {"a": 8.293, "b": 9.061, "c": 14.347}, "sites": [["Sr", "8h", 0, 0.2491, 0], ["Ca", "8f", 0.25, 0.25, 0.25], ["Au", "8i", 0, 0, 0.3318], ["Si", "8i", 0, 0, 0.1642], ["Si", "16n", 0.2459, 0, 0.0827]], "relaxed_in": "r²SCAN", "starting_structure": "a calculated one from the Open Quantum Materials Database"}, "ground_state": {"method": "r²SCAN", "program": "our DFT code", "energy_above_hull_meV_per_atom": 7, "magnetic_order": "none"}, "run_times": {"this_property": ["Our DFT code, r²SCAN single point with Bader charges (12 atoms, 360 k-points): 10 s on 16 vCPUs (AMD EPYC)."]}}